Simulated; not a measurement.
{"formula": "NbNiGa", "space_group": "F-43m", "property": "dielectric response", "method": {"name": "r²SCAN perturbation theory, at 0 K", "program": "dft"}, "notes": ["In our tests on crystals that have gaps under 1.5 eV and no Pb or Bi, the electronic permittivity was up to 40% off.", "The indices and the reflectance, at normal incidence, hold well below the gap and above the vibrations, and the polarisability is by Clausius and Mossotti's relation.", "The listed frequencies are harmonic, at Γ and transverse, with each degenerate set given once. Stability away from Γ wasn't calculated.", "The static permittivity is for a cell that keeps its shape, so it leaves out any part from a piezoelectric strain.", "The remaining notes are on the crystal's structure and ground state.", "In an intermetallic compound, boride, carbide or silicide of a transition metal, the gap in r²SCAN can be too wide as well as too narrow."], "caution": "Some of these results are doubtful; see the notes after them.", "structure": {"cell": {"a": 5.71}, "sites": [["Nb", "4a", 0, 0, 0], ["Ni", "4c", 0.25, 0.25, 0.25], ["Ga", "4b", 0.5, 0.5, 0.5]], "relaxed_in": "r²SCAN", "starting_structure": "a calculated one from the Alexandria database"}, "values": {"static_permittivity": 36.5, "electronic_permittivity": 29.0, "ionic_permittivity": 7.54, "refractive_index": 5.38, "principal_refractive_indices": [5.383, 5.383, 5.383], "birefringence": 0.0, "reflectance_below_the_gap": 0.472, "electronic_polarisability_Å3_per_formula_unit": 10.0, "static_permittivity_tensor": [[36.5, 0, 0], [0, 36.5, 0], [0, 0, 36.5]], "electronic_permittivity_tensor": [[29.0, 0, 0], [0, 29.0, 0], [0, 0, 29.0]], "born_charges_e": [{"site": "Nb", "mean": 3.9}, {"site": "Ni", "mean": -4.55}, {"site": "Ga", "mean": 0.65}], "infrared_active_frequencies_cm-1": [222, 271], "permittivity_that_each_adds": [0.13, 7.41], "other_optical_frequencies_cm-1": [], "highest_polar_longitudinal_frequency_cm-1": 304}, "ground_state": {"method": "r²SCAN", "program": "dft", "energy_above_hull_meV_per_atom": 0, "magnetic_order": "none"}, "notes_on_the_results": {"notes": ["The k-mesh may be coarse for the vibrations. It wasn't refined further, since a small error in their forces would change the static permittivity by under 4%.", "The least direct gap is only 0.33 eV in r²SCAN, whose gaps are usually too narrow, so the electronic permittivity and the figures that grow with it may be too large. In our tests r²SCAN's ε∞ was 7% above measurement in GaAs, but 29% in Cu₂O, whose band edge has d states.", "Of the 7.54 that the ions add to the mean permittivity, 7.41 comes from the vibration at 271 cm⁻¹ (kinetic energy 71% Ni and 25% Nb). The lowest vibration that adds 0.1 or more is at 222 cm⁻¹ (65% Ga and 33% Nb), and adds 0.13. The polar vibrations' mean frequency, weighted by what each adds and taken over inverse squares, is 270 cm⁻¹.", "The lowest optical vibration's kinetic energy is 65% Ga and 33% Nb, and the highest one's 71% Ni and 25% Nb."], "on_the_method": {"known_error": "In our tests against measurements, in r²SCAN, electronic permittivities over 5, in transition metals' compounds, were typically 16% too high (12 crystals), and static ones from 20 to 40 were 16% off (20, mostly measured at room temperature)."}}, "run_times": {"this_property": ["r²SCAN DFPT Γ-point phonons, permittivity and Born charges with their ground state (3 atoms, 9×9×9 k-mesh, 14×14×14 k-mesh for the density and further k-points of its own for the field's response): 39 s on 4 vCPUs (AMD EPYC)."]}}